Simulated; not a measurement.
{"formula": "Ca2AuZn6", "space_group": "P-3m1", "property": "plasma frequency and Fermi velocity", "method": {"name": "r²SCAN", "program": "The DFT code and BoltzTraP2 26.3.1", "known_error": "In our tests on 28 metals, its plasma frequencies missed the measured ones by 13% in the median and were mostly too high, most of all in the magnets Fe and FeSn, at 1.7 and 2.6 times the measured."}, "notes": ["BoltzTraP2 interpolated the bands from 1112 irreducible k-points. The sums over the Fermi surface are at 300 K, without spin–orbit coupling. The plasma frequency is Drude's, unscreened. All electrons are taken to have one mean free path λ, which isn't calculated. Correlations that make electrons heavier are left out."], "structure": {"cell": {"a": 5.627, "c": 6.032}, "sites": [["Ca", "2d", "1/3", "2/3", 0.1366], ["Au", "1a", 0, 0, 0], ["Zn", "6i", 0.1766, 0.8234, 0.658]], "relaxed_in": "r²SCAN", "starting_structure": "a calculated one from the Alexandria database"}, "values": {"plasma_frequency_eV": 5.24, "rms_fermi_velocity_1e5_m_per_s": 6.29, "resistivity_times_mean_free_path_1e-16_ohm_m2": 12.7, "lowest_plasma_frequency_eV": 4.84, "highest_plasma_frequency_eV": 5.42, "resistivity_times_mean_free_path_along_best_axis_1e-16_ohm_m2": 12.0, "resistivity_times_mean_free_path_along_worst_axis_1e-16_ohm_m2": 14.4}, "ground_state": {"method": "r²SCAN", "program": "dft", "energy_above_hull_meV_per_atom": 57, "magnetic_order": "none"}, "notes_on_the_results": {"notes": ["The plasma frequency is 5.42 eV in the ab plane and 4.84 along c, with a root mean square of 5.24. On their own k-mesh, these sums have 0.49 states per eV and atom at the Fermi level.", "The resistivity times λ is 12.0 × 10⁻¹⁶ Ω m² in the ab plane and 14.4 along c, with a harmonic mean of 12.7."]}, "run_times": {"this_property": ["r²SCAN single point with band energies (9 atoms, 336 k-points, bands at 62 k-points): 18 s on 4 vCPUs (AMD EPYC).", "r²SCAN single point with band energies, 6 runs (9 atoms, 336 k-points): from 13 s (bands at 387 k-points) to 23 s (bands at 1,112 k-points) on 16 vCPUs, summing to 99 s.", "BoltzTraP2, band interpolation and Boltzmann transport, 4 runs (9 atoms, 5 bands): from 10 s (165 irreducible k-points) to 20 s (1,112 irreducible k-points) on 4 vCPUs (AMD EPYC), summing to 54 s.", "Together these used 31 vCPU-minutes."]}}